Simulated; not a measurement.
{"formula": "GeF2", "space_group": "P2_12_12_1", "property": "quasiparticle band gap", "method": {"name": "G₀W₀ from r²SCAN, without phonons or spin–orbit coupling, but for the values that name the coupling", "program": "dft", "known_error": "In our tests on 44 semiconductors without heavy atoms, none an oxide, G₀W₀ from r²SCAN missed the measured band gap by 0.15 eV on average, and was more often too wide."}, "notes": ["For the gap with spin–orbit coupling, each band edge is moved as the coupling moves it in r²SCAN.", "Excitons absorb light below this gap: in our calculations on halides by 0.1 eV in a network with a narrow gap, as in PbI₂, and by 0.5 to 2.3 eV where the gap is wide or the complexes are separate, as in NaCl, LiF and Cs₂TiBr₆.", "The DFT code gives the quasiparticle levels, and our own scripts extrapolate them in plane waves and k-points and interpolate them onto a denser mesh of k-points.", "Coordinates of k are in the reciprocal axes of the conventional cell."], "values": {"band_gap_eV": 6.86, "gap_type": "indirect", "valence_top_at": "Γ", "conduction_bottom_at": "near k = (0, 0.37, 0)", "least_direct_gap_eV": 7.19, "least_direct_gap_at": "near k = (0, 0.26, 0)", "numerical_error_eV": 0.07, "quasiparticle_weight_at_valence_top": 0.81, "quasiparticle_weight_at_conduction_bottom": 0.83, "gap_between_the_same_states_in_r²SCAN_eV": 4.47, "gap_between_the_same_states_with_bare_exchange_eV": 11.7, "band_gap_with_spin_orbit_eV": 6.82, "least_direct_gap_with_spin_orbit_eV": 7.16}, "structure": {"cell": {"a": 4.458, "b": 5.118, "c": 8.02}, "sites": [["Ge", "4a", 0.2479, 0.0052, 0.1271], ["F", "4a", 0.0399, 0.5886, 0.5275], ["F", "4a", 0.0691, 0.2337, 0.2841]], "relaxed_in": "r²SCAN+rVV10", "starting_structure": "a measured one from the Crystallography Open Database"}, "ground_state": {"method": "r²SCAN+rVV10", "program": "dft", "energy_above_hull_meV_per_atom": 21, "band_gap_eV": 4.43, "magnetic_order": "none"}, "notes_on_the_results": {"notes": ["G₀W₀ starts from r²SCAN without rVV10, whose gap on this structure is 4.47 eV.", "On 32 k-points, with the screening and the empty bands cut off at 100 eV, G₀W₀'s gap is an unconverged 6.55 eV. Extrapolating the mesh, from 16 and 32 points, changes that by −0.01 eV. Extrapolating the basis, by runs with harder PAW files and cutoffs of up to 260 eV on a coarser mesh, and by a remainder that is fitted to higher cutoffs in small cells, changes it by +0.31 eV. An edge lies between the mesh's points, where the correction is interpolated. The numerical error is about ±0.07 eV, mostly from the basis.", "The remaining notes are on the crystal's structure and ground state.", "Its volume ends 9% smaller than in the measured structure from which it began. The calculation leaves out thermal and zero-point expansion."]}, "run_times": {"this_property": ["G₀W₀@r²SCAN quasiparticle energies with their ground state, 5 runs (12 atoms): from 10 s (4 k-points, 471 bands, 100 eV screening cutoff) to 62 s (32 k-points, 471 bands, 100 eV screening cutoff) on 4 vCPUs (AMD EPYC), summing to 3.1 min.", "G₀W₀@r²SCAN quasiparticle energies with their ground state (12 atoms, 4 k-points, 1,798 bands, 260 eV screening cutoff): 37 s on 16 vCPUs (AMD EPYC).", "r²SCAN+rVV10 single point with band energies, 2 runs (12 atoms, 48 k-points): 8 s (bands at 3 k-points) and 9 s (bands at 7 k-points) on 4 vCPUs (AMD EPYC).", "r²SCAN single point, 2 runs (12 atoms): 8 s (48 k-points) and 17 s (224 k-points) on 4 vCPUs (AMD EPYC).", "r²SCAN single point with band energies, 2 runs (12 atoms, 48 k-points): 12 s (bands at 34 k-points) and 19 s (bands at 88 k-points) on 4 vCPUs (AMD EPYC).", "r²SCAN+SOC single point with band energies (12 atoms, 48 k-points, with a search for the band edges over many further k-points): 10 s on 16 vCPUs (AMD EPYC).", "r²SCAN single point with band energies (12 atoms, 48 k-points, bands at 2 k-points): 8 s on 4 vCPUs (AMD EPYC).", "Together these used 31 vCPU-minutes."]}}